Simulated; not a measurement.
{"formula": "(NH4)2VOF4·H2O", "space_group": "P2_1/c", "property": "refractive index and optical absorption", "method": {"name": "r²SCAN+U+rVV10 by independent particles, moved to HSE06's gap, without excitons, local fields, phonons or spin–orbit coupling", "program": "dft", "known_error": "We have no test on magnets, and in our tests on 54 other crystals with direct gaps over 1.2 eV, it missed the refractive index measured below the gap by 3% on average."}, "notes": ["In a magnet one shift for all transitions is crude, and those within an ion's own shell, which colour many such crystals, are missing.", "The onsets share the error of HSE06's gap. In our tests on seven magnetic oxides of Ti or V, HSE06's gap was 0.9 to 2.2 eV wider than the measured one.", "Coordinates of k are in the reciprocal axes of the conventional cell.", "The remaining notes are on the crystal's structure and ground state.", "r²SCAN+U+rVV10 can choose the wrong magnetic order, or give one to a crystal that really has none.", "A U can give moments to a compound with one d electron that really has none, as it does the metal SrVO₃, and VO₂, whose ions really pair."], "caution": "The crystal's structure or ground state is in some doubt; see the notes after the results.", "values": {"refractive_index_at_long_wavelengths": 1.51, "electronic_permittivity": 2.28, "refractive_index_at_589_nm": 1.52, "refractive_index_at_589_nm_by_polarisation": {"at 40° from c": 1.46, "at 48° from a": 1.55, "along b": 1.55}, "birefringence_at_long_wavelengths": 0.085, "birefringence_at_589_nm": 0.09, "abbe_number": 61, "onset_of_direct_absorption_at_1_per_μm_eV": 7.03, "onset_above_band_gap_eV": 2.57, "onset_of_direct_absorption_at_10_per_μm_eV": 7.1, "direct_absorption_at_589_nm_per_μm": 0, "efficiency_of_an_ideal_solar_cell_0.5_μm_thick_by_direct_absorption_percent": 0.0}, "structure": {"cell": {"a": 7.068, "b": 9.676, "c": 9.449, "beta": 98.57}, "sites": [["N", "4e", 0.1339, 0.1781, 0.0479], ["N", "4e", 0.2777, 0.6113, 0.8613], ["H", "4e", -0.0032, 0.6577, 0.4223], ["H", "4e", 0.1288, 0.148, 0.9425], ["H", "4e", 0.1394, 0.6006, 0.8083], ["H", "4e", 0.166, 0.2181, 0.5567], ["H", "4e", 0.2428, 0.1279, 0.1118], ["H", "4e", 0.3071, 0.5362, 0.9389], ["H", "4e", 0.289, 0.7073, 0.9073], ["H", "4e", 0.3738, 0.6038, 0.7907], ["H", "4e", 0.4546, 0.2307, 0.8272], ["H", "4e", 0.4394, 0.6233, 0.5602], ["V", "4e", 0.2772, 0.5393, 0.2373], ["O", "4e", 0.158, 0.6601, 0.1488], ["O", "4e", 0.4562, 0.1343, 0.8597], ["F", "4e", 0.0837, 0.0924, 0.7666], ["F", "4e", 0.2588, 0.6035, 0.4309], ["F", "4e", 0.3282, 0.0749, 0.5803], ["F", "4e", 0.4668, 0.1169, 0.2437]], "relaxed_in": "r²SCAN+U+rVV10 (U = 1 eV on V)", "starting_structure": "a calculated one from the Materials Project"}, "ground_state": {"method": "r²SCAN+U+rVV10", "program": "dft", "energy_above_hull_meV_per_atom": 8, "magnetic_order": "ferromagnetic", "kind_of_order_is_decided_in_this_method": false}, "notes_on_the_results": {"notes": ["Every transition is moved up by 1.84 eV, which makes the least direct gap 4.47 eV, as in HSE06. That is also its band gap, to within 0.02 eV.", "The transition across r²SCAN+U+rVV10's least direct gap, at the zone-boundary point k = (0, 0.5, 0), is forbidden or nearly so: its Kane energy 2|p|²/m is under 0.01 eV. The first transition at that point whose mean Kane energy is 1 eV or more lies 2.74 eV higher.", "Direct absorption that is under 1 per μm, but can still matter in a thick piece, begins at the least direct gap of 4.47 eV.", "Some polarisation reaches 1 per μm at 7.02 eV, and at 7.15 eV all of them do, a spread of 0.13 eV. The first polarisation lies at 48° from c and the last at 38° from c, 86° apart.", "Up to 11 eV, the mean ε₂, smoothed by 0.1 eV, has peaks of 2.1 at 7.2 eV, 1.7 at 8.1 eV, 2.5 at 9.6 eV and 2.8 at 10.3 eV.", "The remaining notes are on the crystal's structure and ground state.", "The magnetic order is undecided, since the lowest states are too close to rank with confidence."]}, "run_times": {"this_property": ["HSE06 single point with band energies (76 atoms, 12 k-points, bands at 9 k-points, spin-polarised): 85 s on 32 vCPUs (Intel Xeon).", "r²SCAN+U+rVV10 single point with independent-particle optics (76 atoms, 60 k-points, 30-point k-mesh for the optics, 335 bands, k·p interpolation between the k-points, spin-polarised): 5.8 min on 16 vCPUs (Intel Xeon).", "r²SCAN+U+rVV10 single point with independent-particle optics (76 atoms, 60 k-points, 1 k-point for the optics, 122 empty bands, spin-polarised): 4.2 min on 16 vCPUs (Intel Xeon).", "Together these used 3.4 vCPU-hours."]}}